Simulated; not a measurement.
{"formula": "AgV2(PO4)(P2O7)", "space_group": "C2/c", "property": "refractive index and optical absorption", "method": {"name": "r²SCAN+U by independent particles, moved to HSE06's gap, without excitons, local fields, phonons or spin–orbit coupling", "program": "dft", "known_error": "We have no test on magnets, and in our tests on 54 other crystals with direct gaps over 1.2 eV, it missed the refractive index measured below the gap by 3% on average."}, "notes": ["The onsets share the error of HSE06's gap. In our tests on seven magnetic oxides of Ti or V, HSE06's gap was 0.9 to 2.2 eV wider than the measured one.", "Coordinates of k are in the reciprocal axes of the conventional cell.", "The remaining notes are on the crystal's structure and ground state.", "In our tests on oxides, the gap in r²SCAN with a U missed measured ones by 0.5 eV on average, and was about as often too wide as too narrow.", "r²SCAN+U can choose the wrong magnetic order, or give one to a crystal that really has none."], "caution": "Some of these results are doubtful; see the notes after them.", "structure": {"cell": {"a": 11.586, "b": 8.568, "c": 8.765, "beta": 114.37}, "sites": [["Ag", "4c", 0.25, 0.25, 0], ["V", "8f", 0.1249, 0.2389, 0.5406], ["P", "4e", 0, 0.9581, 0.25], ["P", "8f", 0.1121, 0.438, 0.215], ["O", "4e", 0, 0.5155, 0.25], ["O", "8f", 0.0552, 0.3311, 0.0648], ["O", "8f", 0.0702, 0.0551, 0.4064], ["O", "8f", 0.1004, 0.1477, 0.7283], ["O", "8f", 0.1876, 0.4276, 0.6927], ["O", "8f", 0.1878, 0.344, 0.3762]], "relaxed_in": "r²SCAN+U (U = 1 eV on V)", "starting_structure": "a calculated one from the Alexandria database"}, "values": {"refractive_index_at_long_wavelengths": 1.8, "electronic_permittivity": 3.25, "refractive_index_at_589_nm": 1.84, "refractive_index_at_589_nm_by_polarisation": {"at 13° from a": 1.78, "along b": 1.84, "at 11° from c": 1.9}, "birefringence_at_long_wavelengths": 0.089, "birefringence_at_589_nm": 0.114, "abbe_number": 21, "onset_of_direct_absorption_at_1_per_μm_eV": 3.05, "onset_above_band_gap_eV": 0.17, "onset_of_direct_absorption_at_10_per_μm_eV": 5.19, "direct_absorption_at_589_nm_per_μm": 0, "efficiency_of_an_ideal_solar_cell_0.5_μm_thick_by_direct_absorption_percent": 3.9}, "ground_state": {"method": "r²SCAN+U", "program": "dft", "energy_above_hull_meV_per_atom": 7, "magnetic_order": "ferromagnetic"}, "notes_on_the_results": {"notes": ["Every transition is moved up by 1.54 eV, which makes the least direct gap 2.89 eV, as in HSE06. That is also its band gap.", "The transition across r²SCAN+U's least direct gap, at the zone-boundary point k = (1, 0, 0), is weak: its Kane energy 2|p|²/m is 0.01 eV, as a mean over polarisations. No transition at that point up to 3.0 eV higher has a mean Kane energy of 1 eV.", "Some polarisation reaches 1 per μm at 3.04 eV, and at 3.14 eV all of them do, a spread of 0.11 eV. The first polarisation lies nearly perpendicular to the ab plane and the last along b, 90° apart.", "Up to 10 eV, the mean ε₂, smoothed by 0.1 eV, has peaks of 0.72 at 3.3 eV, 1.2 at 5.4 eV and 2.9 at 9.5 eV.", "Sunlight (AM1.5G) offers 2.5 mA/cm² above the band gap of 2.89 eV, of which a film 500 nm thick on a mirror, with no reflection at its front, absorbs 1.6. With only the radiative loss of a perfect absorber with that gap, a film's efficiency would be 3.9%. That is as uncertain as the absorption near the edge.", "The shift exceeds the gap that it corrects, so the strength of the absorption near the edge is uncertain. Where that absorption is strong, the index is uncertain too, even at long wavelengths. In a magnet one shift for all transitions is crude, and those within an ion's own shell, which colour many such crystals, are missing."]}, "run_times": {"this_property": ["HSE06 single point with band energies (34 atoms, 18 k-points, bands at 4 k-points, spin-polarised): 1.9 min on 16 vCPUs (AMD EPYC).", "r²SCAN+U single point with independent-particle optics (34 atoms, 144 k-points, 241 bands, k·p interpolation between the k-points, spin-polarised): 2.2 min on 16 vCPUs (AMD EPYC).", "r²SCAN+U single point with independent-particle optics (34 atoms, 144 k-points, 1 k-point for the optics, 62 empty bands, spin-polarised): 2.1 min on 16 vCPUs (AMD EPYC).", "Together these used 1.7 vCPU-hours."]}}